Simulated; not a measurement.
{"formula": "Ca6Zn5Ga", "space_group": "Cmmm", "property": "Bader charges", "method": {"name": "r²SCAN, with Bader's analysis of the density", "program": "our DFT code", "known_error": "In our tests on over 100 crystals, our DFT code's and VASP's mean charges of an element differed by 0.01 e in the median, and by about 0.3 e at most, in perchlorates, where our DFT code's match a calculation with all the electrons."}, "notes": ["Sites are numbered by element in the order of the structure's list, and are given only where an element's atoms differ by 0.05 e or more.", "A Bader charge is not an oxidation state: in a salt it's usually smaller, and in an alloy it also counts how the atoms share the space.", "Our own script averages the atoms' charges, and gives any maximum of the density on a bond between two like atoms of a non-metal or metalloid to those atoms.", "Electrons between the atoms, as in an electride, count as an atom's unless the density has a maximum there."], "structure": {"cell": {"a": 5.146, "b": 15.47, "c": 7.348}, "sites": [["Ca", "4k", 0, 0, 0.2498], ["Ca", "8n", 0, 0.3337, 0.2497], ["Zn", "2b", 0.5, 0, 0], ["Zn", "4i", 0, 0.1673, 0], ["Zn", "4j", 0, 0.1653, 0.5], ["Ga", "2c", 0.5, 0, 0.5]], "relaxed_in": "r²SCAN", "starting_structure": "a calculated one from the Alexandria database"}, "values": {"mean_charges_e": {"Ca": 1.29, "Zn": -1.24, "Ga": -1.56}, "charges_of_unlike_sites_e": {"Zn1": -1.2, "Zn2": -1.29, "Zn3": -1.2}, "mean_basin_volumes_Å3": {"Ca": 15.3, "Zn": 32.9, "Ga": 36.3}}, "ground_state": {"method": "r²SCAN", "program": "our DFT code", "energy_above_hull_meV_per_atom": 32, "magnetic_order": "none"}, "run_times": {"this_property": ["Our DFT code, r²SCAN single point with Bader charges (12 atoms, 320 k-points): 14 s on 16 vCPUs (AMD EPYC)."]}}